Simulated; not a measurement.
{"formula": "MgCdGe2P4", "space_group": "I-4", "property": "vacancy", "of": {"defect": "Mg vacancy", "charge": 0}, "method": {"name": "r²SCAN supercell, relaxed in a fixed cell", "program": "dft", "known_error": "In 25 pure metals the vacancy's energy was 0.3 eV from the measured one on average and up to 1.1 eV off, and five vacancies other than O's in compounds with a gap were 0.2 to 1.1 eV too low; no alloy or metallic compound was checked, and of magnetic compounds only two oxides, whose O vacancies were 0.3 and 0.9 eV too high."}, "notes": ["It is in a supercell of 64 atoms that repeats every 11.5 Å.", "In the compound the chemical potential of Mg is at most its element's, and wherever it is lower, the vacancy costs less by as much.", "This functional tends to spread holes that may really be localised, with a distortion and a deep level, and no starting structure was made to localise a single one.", "Only the neutral defect was calculated, though in a crystal with a gap a charged one may cost less.", "The remaining notes are on the crystal's structure and ground state.", "The gap in r²SCAN is typically 20 to 30% too narrow, by our tests."], "structure": {"cell": {"a": 5.76, "c": 10.725}, "sites": [["Mg", "2a", 0, 0, 0], ["Cd", "2c", 0, 0.5, 0.25], ["Ge", "2b", 0, 0, 0.5], ["Ge", "2d", 0, 0.5, 0.75], ["P", "8g", 0.218, 0.2529, 0.6233]], "relaxed_in": "r²SCAN", "starting_structure": "a calculated one from the Open Quantum Materials Database"}, "values": {"formation_energy_with_its_atom_put_in_its_element_eV": 4.15, "the_same_with_no_atom_moved_eV": 4.56, "element_as": "hcp Mg (space group P6_3/mmc)", "change_of_net_moment_muB": null}, "ground_state": {"method": "r²SCAN", "program": "dft", "energy_above_hull_meV_per_atom": 0, "magnetic_order": "none"}, "notes_on_the_results": {"notes": ["Relaxing moves the nearest atoms: 4 P by 0.21 Å inwards.", "It has no moment. A state with 1.8 μB lies 0.08 eV lower in this cell. It was set aside, since it lies higher once each has its estimated correction for band filling. That estimate is rough for such a vacancy, so its moment is unsure. The crystal's gap in r²SCAN is 1.76 eV, and the vacancy leaves 2.0 holes in the valence band or near it. Electrons or holes crowd the band of so small a cell, and an estimate of that, 0.09 eV, has been taken off the energy.", "A learned potential (PET-OMat) gave DFT its first guess, and found no other low minimum by pushing the atoms around this vacancy. Two further starting structures for DFT had a new bond between two of the vacancy's anions. Those gave no clearly lower form. Also relaxed: the same site from a starting structure with bonded anions, 0.34 eV higher (its largest move is P's 1.22 Å and its shortest new contact is P–P at 2.29 Å)."]}, "run_times": {"this_property": ["The learned potential PET-OMat, relaxations of a supercell with a vacancy (63 atoms, 1 defect position): 26 s on 16 vCPUs (Intel Xeon).", "r²SCAN relaxation in a fixed cell, 6 runs (9 k-points): from 21 s (63 atoms, 4 steps) to 71 s (63 atoms, spin-polarised, 4 steps) on 16 vCPUs (AMD EPYC), summing to 4.6 min.", "r²SCAN single point, 8 runs (63 atoms): from 18 s (16 k-points) to 56 s (9 k-points, spin-polarised) on 16 vCPUs (AMD EPYC), summing to 5.0 min.", "r²SCAN single point, 2 runs (8 atoms): 9 s (72 k-points) and 12 s (128 k-points) on 4 vCPUs (AMD EPYC).", "Together these used 2.7 vCPU-hours.", "Its runs, timed or not, include those on the perfect crystal, but not any shared ones behind its element's energy."]}}